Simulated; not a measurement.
{"formula": "La2Ni2In", "space_group": "Pbam", "property": "surface energy and work function", "of": {"face": "(0 1 0)", "termination": "La, with Ni at 0.59 Å beneath it as cut"}, "method": {"name": "r²SCAN on a slab", "program": "dft", "known_error": "In our r²SCAN tests, work functions were 0.2 eV too low on average and up to 0.7 (37 faces of 16 crystals), and five elements' mean surface energies within 21% of measurement; compounds' are untested."}, "notes": ["The slab has no spin, so any moment that Ni would take up at the face is left out.", "The surface stress is rough: in our test on one face of a metal, it went from 0.8 to 1.9 N/m with the mesh and the thickness.", "The cut breaks 13.5 La–In (3.48 Å), 13.5 La–Ni (2.96 Å), 3.4 La–La (3.89 Å) and 3.4 Ni–Ni (2.45 Å) bonds per nm², for the two new faces together.", "The slab is bare and stoichiometric. A learned potential (PET-OMat) chose its cut and starting positions, from which r²SCAN relaxed it. A reconstruction may have been missed, and no other thickness was tried."], "structure": {"cell": {"a": 7.619, "b": 15.439, "c": 3.889}, "sites": [["La", "4g", 0.1099, 0.2162, 0], ["La", "4g", 0.2445, 0.9641, 0], ["Ni", "4h", 0.0551, 0.0744, 0.5], ["Ni", "4h", 0.1912, 0.8185, 0.5], ["In", "4h", 0.0737, 0.6284, 0.5]], "relaxed_in": "r²SCAN", "starting_structure": "a calculated one from the Materials Project", "slab": {"atoms": 20, "thickness_A": 15.4, "surface_cell": {"a": 3.89, "b": 7.62, "gamma": 90.0}}}, "values": {"surface_energy_J_per_m2": 1.15, "work_function_eV": 2.52, "tensile_surface_stress_averaged_over_directions_N_per_m": 1.0, "outer_atoms_move_out_from_slab_middle_A": {"La": -0.03}}, "ground_state": {"method": "r²SCAN", "program": "dft", "energy_above_hull_meV_per_atom": 0, "magnetic_order": "none"}, "notes_on_the_results": {"notes": ["Another cut of this face gives 1.15 J/m²."]}, "run_times": {"this_property": ["The learned potential PET-OMat, first guess at the structure, which DFT may not use (20 atoms): 9 s on 4 vCPUs (AMD EPYC).", "The learned potential PET-OMat, screening and relaxations of candidate slabs, 4 runs (at most 112 atoms): from 29 s (1 face) to 3.2 min (15 faces) on 16 vCPUs, summing to 6.3 min.", "r²SCAN relaxation in a fixed cell, 4 runs (cell with vacuum): from 34 s (20 atoms, 50 k-points, 7 steps) to 2.9 min (40 atoms, 30 k-points, 6 steps) on 16 vCPUs, summing to 5.7 min.", "r²SCAN single point, 5 runs: from 38 s (20 atoms, 112 k-points, cell with vacuum) to 89 s (40 atoms, 56 k-points, cell with vacuum) on 16 vCPUs, summing to 5.5 min.", "r²SCAN single point, 2 runs (20 atoms): 3.5 min (560 k-points) and 3.8 min (504 k-points) on 4 vCPUs (Intel Xeon 6975P-C).", "Together these used 5.2 vCPU-hours.", "These runs were for 4 cuts of its faces together."]}}